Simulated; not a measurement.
{"formula": "SiAsTe3", "space_group": "R-3", "property": "self-trapping of a carrier as a small polaron", "of": {"carrier": "electron"}, "method": {"name": "r²SCAN+rVV10 supercell at one k-point, searched from several distortions in PBEsol, with the carrier's self-interaction avoided by taking its energy from an orbital of the distorted, neutral cell and its forces from a run with a twentieth of it, and corrected for the cell's size", "program": "VASP 6.6.1, with our DFT code for the permittivities, and pydefect 0.10.1 for the correction", "known_error": "In 34 cases in oxides and halides, of which only three were free holes, it agreed with measurement on whether a carrier traps itself."}, "notes": ["A starting distortion around a single atom was calculated for As, and for no other element.", "The values leave out spin–orbit coupling.", "The remaining notes are on the crystal's structure and ground state.", "Without spin–orbit coupling, a narrow gap in r²SCAN+rVV10 of a compound of Sb, Te, Hg or Tl can be too wide as well as too narrow.", "With spin–orbit coupling a gap in r²SCAN+rVV10 is usually too narrow, so it needn't be nearer the real one than the gap without."], "structure": {"cell": {"a": 6.964, "c": 21.235}, "sites": [["Si", "6c", 0, 0, 0.0537], ["As", "6c", 0, 0, 0.3317], ["Te", "18f", 0.0026, 0.3488, 0.9127]], "relaxed_in": "r²SCAN+rVV10", "starting_structure": "a guess, made by putting other elements into another crystal's structure, and relaxing or resizing it with learned potentials"}, "values": {"trapping_energy_eV": 0.0}, "ground_state": {"method": "r²SCAN+rVV10", "program": "our DFT code", "energy_above_hull_meV_per_atom": 2, "magnetic_order": "none"}, "notes_on_the_results": {"notes": ["The supercell has 50 atoms, and its images lie 10.7 Å apart. In that cell, at one mean-value k-point, away from Γ, VASP relaxed three starting distortions with PBEsol, and then with r²SCAN+rVV10 the lowest that stayed localised and the likeliest that didn't. In r²SCAN+rVV10, at that k-point, the undistorted cell's lowest empty orbital is 50% on As and 46% on Te, counting only what lies within spheres about the atoms, which would miss much of it if it is s-like.", "No self-trapped electron was found. Held on and around one As (one with 6 Te neighbours), it costs 0.36 eV more than a free electron at the conduction-band bottom, and is on the verge of spreading out. So the trapping energy is given as 0. A large polaron, wider than the cell, isn't ruled out."]}, "run_times": {"this_property": ["Our DFT code, r²SCAN single point, 2 runs (10 atoms): 8 s (50 k-points) and 16 s (162 k-points) on 4 vCPUs (AMD EPYC).", "Our DFT code, r²SCAN single point with band energies, 2 runs (10 atoms, 98 k-points): 9 s (bands at 89 k-points) and 10 s (bands at 67 k-points) on 16 vCPUs (AMD EPYC).", "Our DFT code, r²SCAN single point with band energies, 2 runs (10 atoms, 98 k-points): 13 s (bands at 19 k-points) and 18 s (bands at 45 k-points) on 4 vCPUs (AMD EPYC).", "Our DFT code, r²SCAN DFPT Γ-point phonons, permittivity and Born charges with their ground state (10 atoms, 98 k-points, further k-points of its own for the field's response): 1.9 min on 16 vCPUs (AMD EPYC).", "pydefect, finite-size charge corrections, 2 runs: 4 s each on 4 vCPUs (AMD EPYC)."]}}